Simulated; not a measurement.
{"formula": "FePO4", "space_group": "P6_422", "property": "piezoelectric response", "method": {"name": "r²SCAN+U (U = 2.5 eV on Fe), from the Berry phases and stresses of strained cells, the Born charges and the vibrations at Γ, at 0 K", "program": "dft", "known_error": "In our tests of r²SCAN on three crystals like wurtzite, d₃₃ was 2 to 20% from the measured one, and a soft crystal's coefficients, or those whose electrons' and atoms' parts largely cancel, can be much further off; none of those tests was on a magnet."}, "notes": ["The remaining notes are on the crystal's structure and ground state.", "A real form can lie above another if it is made at high pressure or temperature. DFT can also misrank two forms, as r²SCAN puts rutile above anatase, and hcp Co above bcc.", "In our tests on oxides, the gap in r²SCAN with a U missed measured ones by 0.5 eV on average, and was about as often too wide as too narrow.", "r²SCAN+U can choose the wrong magnetic order, or give one to a crystal that really has none."], "caution": "The crystal's structure or ground state is in some doubt; see the notes after the results.", "values": {"largest_longitudinal_e_C_per_m2": null, "largest_longitudinal_d_pC_per_N": null, "largest_shear_d_pC_per_N": null, "size_of_hydrostatic_d_pC_per_N": null, "largest_longitudinal_g_mV_m_per_N": null, "largest_thickness_coupling_k2_percent": null, "largest_shear_thickness_coupling_k2_percent": null, "largest_clamped_film_e31f_C_per_m2": null, "largest_harvesting_figure_GPa": null, "e_C_per_m2": null, "d_pC_per_N": null}, "structure": {"cell": {"a": 5.327, "c": 11.759}, "sites": [["Fe", "3c", 0.5, 0, 0], ["P", "3d", 0.5, 0, 0.5], ["O", "12k", 0.1867, 0.4225, 0.7589]], "relaxed_in": "r²SCAN+U (U = 2.5 eV on Fe)", "starting_structure": "a calculated one from the Materials Project"}, "ground_state": {"method": "r²SCAN+U", "program": "dft", "energy_above_hull_meV_per_atom": 39, "magnetic_order": "antiferromagnetic"}, "notes_on_the_results": {"notes": ["No reliable coefficients were found. A vibration at Γ is imaginary, at 75i cm⁻¹, so in r²SCAN+U the crystal would distort, unless zero-point motion or heat holds it. The response to a strain is given only at a minimum. That vibration's kinetic energy is 88% O. Moving the atoms along the vibration at 75i cm⁻¹ would lower the space group to P3_121.", "The remaining notes are on the crystal's structure and ground state.", "The crystal lies 39 meV per atom above another structure of this formula, one from the Materials Project in space group P-1.", "Another structure of this formula, a measured one (COD 1518115) in space group P3_121, lies 23 meV per atom below the crystal."]}, "run_times": {"this_property": ["r²SCAN+U finite-difference Γ-point phonons with their ground state (36 atoms, 25 k-points, spin-polarised): 11 min on 16 vCPUs (Intel Xeon).", "r²SCAN+U single point with Berry-phase polarisation, 11 runs (36 atoms, 50 k-points, spin-polarised): 16 to 68 s each on 16 vCPUs (AMD EPYC), summing to 8.1 min.", "HSE06 single point (36 atoms, 9 k-points, spin-polarised): 25 s on 16 vCPUs (AMD EPYC).", "HSE06 DFPT permittivity and Born charges with their ground state (36 atoms, 9 k-points, further k-points of its own for the field's response, spin-polarised): 3.2 min on 32 vCPUs (AMD EPYC).", "Together these used 6.8 vCPU-hours."]}}